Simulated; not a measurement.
{"series": "Core levels after adsorption of SiMe3(NMe2) on hydroxylated Al₂O₃", "what_changes": "its form and face", "about": "These values are gathered from the members' own records, and the series may have further members that aren't given here. A pair of members is compared in the methods that have both. The methods disagree on it if two put it in opposite orders, each by more than any stated margin, and it's otherwise too close to tell if one is within that margin. Signs are counted likewise. A percentage is null where the mean size is within the margin. Agreement between methods doesn't show that they're right.", "quantities": [{"quantity": "Si 2p3/2 binding energy from the clean face's vacuum level, in eV", "methods_and_checks": ["Plane-wave PAW DFT in VASP 6.6.1, as the difference of total energies with and without a core hole, corrected on a surface for the hole's periodic images. Each functional takes the same structure, which r²SCAN+rVV10 in our DFT code relaxed, mostly from a learned potential's proposal. Each element's binding energies are tied to one measured line, so the functionals' agreement on their size shows little, and it's their changes between members that test them. The runs have a frozen core, and on our test molecules r²SCAN's 2p shifts of Al, Si, P and S were on average 6 to 7% larger than all-electron PySCF's, by up to 0.6 eV, and some metals' were off by as large a share or more. A small shift whose initial- and final-state parts nearly cancel can be off by a larger one. A member with unlike atoms of an element gives the sort that its note names. Unless the quantity names an element, that atom can be of another element from one member to the next, as the one that binds comes first. Outside metals each face has its own zero, its vacuum level, so a change of binding energy between faces includes that of their potentials, and spectra wouldn't show it as it stands. Members can differ in their site and coverage, and their own records have the known errors."], "members": [{"member": "hydroxylated α-Al₂O₃(0001), with 15.3 bridging OH per nm²", "note": "2p3/2 of Si in SiMe3(NMe2) (which has no bond to the surface), bonded to N and 3 C; its sort is unchecked against measurements", "r²SCAN": 105.27, "HSE06": 105.29, "PBEsol": 105.24}, {"member": "amorphous Al₂O₃ with 7.2 OH per nm²", "note": "2p3/2 of Si in SiMe3(NMe2), bonded to N and 3 C; its sort is unchecked against measurements", "r²SCAN": 106.32, "HSE06": 106.37, "PBEsol": 106.25}], "agreement": {"margin": 0.1, "all methods": {"on_each_member's_sign": {"agree": 2, "disagree": 0}, "on_each_pair's_order": {"agree": 1, "disagree": 0}}, "HSE06 against r²SCAN": {"on_each_member's_sign": {"agree": 2, "disagree": 0}, "on_each_pair's_order": {"agree": 1, "disagree": 0}, "mean_difference": 0.035, "mean_absolute_difference_as_percent_of_the_mean_size": 0.0, "mean_absolute_difference_in_changes_between_members_as_percent_of_their_mean_size": 2.9}, "PBEsol against r²SCAN": {"on_each_member's_sign": {"agree": 2, "disagree": 0}, "on_each_pair's_order": {"agree": 1, "disagree": 0}, "mean_difference": -0.05, "mean_absolute_difference_as_percent_of_the_mean_size": 0.0, "mean_absolute_difference_in_changes_between_members_as_percent_of_their_mean_size": 3.8}}}, {"quantity": "shift from free SiMe3(NMe2)'s Si bonded to N and 3 C, in eV", "methods_and_checks": ["Plane-wave PAW DFT in VASP 6.6.1, as the difference of total energies with and without a core hole, corrected on a surface for the hole's periodic images. Each functional takes the same structure, which r²SCAN+rVV10 in our DFT code relaxed, mostly from a learned potential's proposal. Each element's binding energies are tied to one measured line, so the functionals' agreement on their size shows little, and it's their changes between members that test them. The runs have a frozen core, and on our test molecules r²SCAN's 2p shifts of Al, Si, P and S were on average 6 to 7% larger than all-electron PySCF's, by up to 0.6 eV, and some metals' were off by as large a share or more. A small shift whose initial- and final-state parts nearly cancel can be off by a larger one. A member with unlike atoms of an element gives the sort that its note names. Unless the quantity names an element, that atom can be of another element from one member to the next, as the one that binds comes first. Outside metals each face has its own zero, its vacuum level, so a change of binding energy between faces includes that of their potentials, and spectra wouldn't show it as it stands. Members can differ in their site and coverage, and their own records have the known errors."], "members": [{"member": "hydroxylated α-Al₂O₃(0001), with 15.3 bridging OH per nm²", "note": "2p3/2 of Si in SiMe3(NMe2) (which has no bond to the surface), bonded to N and 3 C; counted from free SiMe3(NMe2)'s Si bonded to N and 3 C; its sort is unchecked against measurements", "r²SCAN": -0.59, "HSE06": -0.59, "PBEsol": -0.62}, {"member": "amorphous Al₂O₃ with 7.2 OH per nm²", "note": "2p3/2 of Si in SiMe3(NMe2), bonded to N and 3 C; counted from free SiMe3(NMe2)'s Si bonded to N and 3 C; its sort is unchecked against measurements", "r²SCAN": 0.46, "HSE06": 0.5, "PBEsol": 0.39}], "agreement": {"margin": 0.1, "all methods": {"on_each_member's_sign": {"agree": 2, "disagree": 0}, "on_each_pair's_order": {"agree": 1, "disagree": 0}}, "HSE06 against r²SCAN": {"on_each_member's_sign": {"agree": 2, "disagree": 0}, "on_each_pair's_order": {"agree": 1, "disagree": 0}, "mean_difference": 0.02, "mean_absolute_difference_as_percent_of_the_mean_size": 3.8, "mean_absolute_difference_in_changes_between_members_as_percent_of_their_mean_size": 3.8}, "PBEsol against r²SCAN": {"on_each_member's_sign": {"agree": 2, "disagree": 0}, "on_each_pair's_order": {"agree": 1, "disagree": 0}, "mean_difference": -0.05, "mean_absolute_difference_as_percent_of_the_mean_size": 9.5, "mean_absolute_difference_in_changes_between_members_as_percent_of_their_mean_size": 3.8}}}, {"quantity": "N 1s binding energy from the clean face's vacuum level, in eV", "methods_and_checks": ["Plane-wave PAW DFT in VASP 6.6.1, as the difference of total energies with and without a core hole, corrected on a surface for the hole's periodic images. Each functional takes the same structure, which r²SCAN+rVV10 in our DFT code relaxed, mostly from a learned potential's proposal. Each element's binding energies are tied to one measured line, so the functionals' agreement on their size shows little, and it's their changes between members that test them. The runs have a frozen core, and on our test molecules r²SCAN's 2p shifts of Al, Si, P and S were on average 6 to 7% larger than all-electron PySCF's, by up to 0.6 eV, and some metals' were off by as large a share or more. A small shift whose initial- and final-state parts nearly cancel can be off by a larger one. A member with unlike atoms of an element gives the sort that its note names. Unless the quantity names an element, that atom can be of another element from one member to the next, as the one that binds comes first. Outside metals each face has its own zero, its vacuum level, so a change of binding energy between faces includes that of their potentials, and spectra wouldn't show it as it stands. Members can differ in their site and coverage, and their own records have the known errors."], "members": [{"member": "hydroxylated α-Al₂O₃(0001), with 15.3 bridging OH per nm²", "note": "1s of N in SiMe3(NMe2) (which has no bond to the surface), bonded to 2 C and Si; its sort is unchecked against measurements", "r²SCAN": 403.23, "HSE06": 403.26, "PBEsol": 403.36}, {"member": "amorphous Al₂O₃ with 7.2 OH per nm²", "note": "1s of N in SiMe3(NMe2), bonded to 2 C and Si, and to Al of the surface; its sort is unchecked against measurements", "r²SCAN": 404.9, "HSE06": 405.0, "PBEsol": 404.97}], "agreement": {"margin": 0.1, "all methods": {"on_each_member's_sign": {"agree": 2, "disagree": 0}, "on_each_pair's_order": {"agree": 1, "disagree": 0}}, "HSE06 against r²SCAN": {"on_each_member's_sign": {"agree": 2, "disagree": 0}, "on_each_pair's_order": {"agree": 1, "disagree": 0}, "mean_difference": 0.065, "mean_absolute_difference_as_percent_of_the_mean_size": 0.0, "mean_absolute_difference_in_changes_between_members_as_percent_of_their_mean_size": 4.2}, "PBEsol against r²SCAN": {"on_each_member's_sign": {"agree": 2, "disagree": 0}, "on_each_pair's_order": {"agree": 1, "disagree": 0}, "mean_difference": 0.1, "mean_absolute_difference_as_percent_of_the_mean_size": 0.0, "mean_absolute_difference_in_changes_between_members_as_percent_of_their_mean_size": 3.6}}}, {"quantity": "shift from free SiMe3(NMe2)'s N bonded to 2 C and Si, in eV", "methods_and_checks": ["Plane-wave PAW DFT in VASP 6.6.1, as the difference of total energies with and without a core hole, corrected on a surface for the hole's periodic images. Each functional takes the same structure, which r²SCAN+rVV10 in our DFT code relaxed, mostly from a learned potential's proposal. Each element's binding energies are tied to one measured line, so the functionals' agreement on their size shows little, and it's their changes between members that test them. The runs have a frozen core, and on our test molecules r²SCAN's 2p shifts of Al, Si, P and S were on average 6 to 7% larger than all-electron PySCF's, by up to 0.6 eV, and some metals' were off by as large a share or more. A small shift whose initial- and final-state parts nearly cancel can be off by a larger one. A member with unlike atoms of an element gives the sort that its note names. Unless the quantity names an element, that atom can be of another element from one member to the next, as the one that binds comes first. Outside metals each face has its own zero, its vacuum level, so a change of binding energy between faces includes that of their potentials, and spectra wouldn't show it as it stands. Members can differ in their site and coverage, and their own records have the known errors."], "members": [{"member": "hydroxylated α-Al₂O₃(0001), with 15.3 bridging OH per nm²", "note": "1s of N in SiMe3(NMe2) (which has no bond to the surface), bonded to 2 C and Si; counted from free SiMe3(NMe2)'s N bonded to 2 C and Si; its sort is unchecked against measurements", "r²SCAN": -0.51, "HSE06": -0.5, "PBEsol": -0.53}, {"member": "amorphous Al₂O₃ with 7.2 OH per nm²", "note": "1s of N in SiMe3(NMe2), bonded to 2 C and Si, and to Al of the surface; counted from free SiMe3(NMe2)'s N bonded to 2 C and Si; its sort is unchecked against measurements", "r²SCAN": 1.17, "HSE06": 1.23, "PBEsol": 1.08}], "agreement": {"margin": 0.1, "all methods": {"on_each_member's_sign": {"agree": 2, "disagree": 0}, "on_each_pair's_order": {"agree": 1, "disagree": 0}}, "HSE06 against r²SCAN": {"on_each_member's_sign": {"agree": 2, "disagree": 0}, "on_each_pair's_order": {"agree": 1, "disagree": 0}, "mean_difference": 0.035, "mean_absolute_difference_as_percent_of_the_mean_size": 4.2, "mean_absolute_difference_in_changes_between_members_as_percent_of_their_mean_size": 3.0}, "PBEsol against r²SCAN": {"on_each_member's_sign": {"agree": 2, "disagree": 0}, "on_each_pair's_order": {"agree": 1, "disagree": 0}, "mean_difference": -0.055, "mean_absolute_difference_as_percent_of_the_mean_size": 6.5, "mean_absolute_difference_in_changes_between_members_as_percent_of_their_mean_size": 4.2}}}, {"quantity": "C 1s binding energy from the clean face's vacuum level, in eV", "methods_and_checks": ["Plane-wave PAW DFT in VASP 6.6.1, as the difference of total energies with and without a core hole, corrected on a surface for the hole's periodic images. Each functional takes the same structure, which r²SCAN+rVV10 in our DFT code relaxed, mostly from a learned potential's proposal. Each element's binding energies are tied to one measured line, so the functionals' agreement on their size shows little, and it's their changes between members that test them. The runs have a frozen core, and on our test molecules r²SCAN's 2p shifts of Al, Si, P and S were on average 6 to 7% larger than all-electron PySCF's, by up to 0.6 eV, and some metals' were off by as large a share or more. A small shift whose initial- and final-state parts nearly cancel can be off by a larger one. A member with unlike atoms of an element gives the sort that its note names. Unless the quantity names an element, that atom can be of another element from one member to the next, as the one that binds comes first. Outside metals each face has its own zero, its vacuum level, so a change of binding energy between faces includes that of their potentials, and spectra wouldn't show it as it stands. Members can differ in their site and coverage, and their own records have the known errors."], "members": [{"member": "hydroxylated α-Al₂O₃(0001), with 15.3 bridging OH per nm²", "note": "1s of C in SiMe3(NMe2) (which has no bond to the surface), bonded to 3 H and N; its sort is unchecked against measurements", "r²SCAN": 290.42, "HSE06": 290.43, "PBEsol": 290.36}, {"member": "amorphous Al₂O₃ with 7.2 OH per nm²", "note": "1s of C in SiMe3(NMe2), bonded to 3 H and N; its sort is unchecked against measurements", "r²SCAN": 291.2, "HSE06": 291.26, "PBEsol": 291.1}], "agreement": {"margin": 0.1, "all methods": {"on_each_member's_sign": {"agree": 2, "disagree": 0}, "on_each_pair's_order": {"agree": 1, "disagree": 0}}, "HSE06 against r²SCAN": {"on_each_member's_sign": {"agree": 2, "disagree": 0}, "on_each_pair's_order": {"agree": 1, "disagree": 0}, "mean_difference": 0.035, "mean_absolute_difference_as_percent_of_the_mean_size": 0.0, "mean_absolute_difference_in_changes_between_members_as_percent_of_their_mean_size": 6.4}, "PBEsol against r²SCAN": {"on_each_member's_sign": {"agree": 2, "disagree": 0}, "on_each_pair's_order": {"agree": 1, "disagree": 0}, "mean_difference": -0.08, "mean_absolute_difference_as_percent_of_the_mean_size": 0.0, "mean_absolute_difference_in_changes_between_members_as_percent_of_their_mean_size": 5.1}}}, {"quantity": "shift from free SiMe3(NMe2)'s C bonded to 3 H and N, in eV", "methods_and_checks": ["Plane-wave PAW DFT in VASP 6.6.1, as the difference of total energies with and without a core hole, corrected on a surface for the hole's periodic images. Each functional takes the same structure, which r²SCAN+rVV10 in our DFT code relaxed, mostly from a learned potential's proposal. Each element's binding energies are tied to one measured line, so the functionals' agreement on their size shows little, and it's their changes between members that test them. The runs have a frozen core, and on our test molecules r²SCAN's 2p shifts of Al, Si, P and S were on average 6 to 7% larger than all-electron PySCF's, by up to 0.6 eV, and some metals' were off by as large a share or more. A small shift whose initial- and final-state parts nearly cancel can be off by a larger one. A member with unlike atoms of an element gives the sort that its note names. Unless the quantity names an element, that atom can be of another element from one member to the next, as the one that binds comes first. Outside metals each face has its own zero, its vacuum level, so a change of binding energy between faces includes that of their potentials, and spectra wouldn't show it as it stands. Members can differ in their site and coverage, and their own records have the known errors."], "members": [{"member": "hydroxylated α-Al₂O₃(0001), with 15.3 bridging OH per nm²", "note": "1s of C in SiMe3(NMe2) (which has no bond to the surface), bonded to 3 H and N; counted from free SiMe3(NMe2)'s C bonded to 3 H and N; its sort is unchecked against measurements", "r²SCAN": -0.74, "HSE06": -0.74, "PBEsol": -0.78}, {"member": "amorphous Al₂O₃ with 7.2 OH per nm²", "note": "1s of C in SiMe3(NMe2), bonded to 3 H and N; counted from free SiMe3(NMe2)'s C bonded to 3 H and N; its sort is unchecked against measurements", "r²SCAN": 0.04, "HSE06": 0.08, "PBEsol": -0.04}], "agreement": {"margin": 0.1, "all methods": {"on_each_member's_sign": {"agree": 1, "disagree": 0, "too_close_to_tell": 1}, "on_each_pair's_order": {"agree": 1, "disagree": 0}}, "HSE06 against r²SCAN": {"on_each_member's_sign": {"agree": 1, "disagree": 0, "too_close_to_tell": 1}, "on_each_pair's_order": {"agree": 1, "disagree": 0}, "mean_difference": 0.02, "mean_absolute_difference_as_percent_of_the_mean_size": 5.1, "mean_absolute_difference_in_changes_between_members_as_percent_of_their_mean_size": 5.1}, "PBEsol against r²SCAN": {"on_each_member's_sign": {"agree": 1, "disagree": 0, "too_close_to_tell": 1}, "on_each_pair's_order": {"agree": 1, "disagree": 0}, "mean_difference": -0.06, "mean_absolute_difference_as_percent_of_the_mean_size": 15.4, "mean_absolute_difference_in_changes_between_members_as_percent_of_their_mean_size": 5.1}}}, {"quantity": "shift from free SiMe3(NMe2)'s C bonded to 3 H and Si, in eV", "methods_and_checks": ["Plane-wave PAW DFT in VASP 6.6.1, as the difference of total energies with and without a core hole, corrected on a surface for the hole's periodic images. Each functional takes the same structure, which r²SCAN+rVV10 in our DFT code relaxed, mostly from a learned potential's proposal. Each element's binding energies are tied to one measured line, so the functionals' agreement on their size shows little, and it's their changes between members that test them. The runs have a frozen core, and on our test molecules r²SCAN's 2p shifts of Al, Si, P and S were on average 6 to 7% larger than all-electron PySCF's, by up to 0.6 eV, and some metals' were off by as large a share or more. A small shift whose initial- and final-state parts nearly cancel can be off by a larger one. A member with unlike atoms of an element gives the sort that its note names. Unless the quantity names an element, that atom can be of another element from one member to the next, as the one that binds comes first. Outside metals each face has its own zero, its vacuum level, so a change of binding energy between faces includes that of their potentials, and spectra wouldn't show it as it stands. Members can differ in their site and coverage, and their own records have the known errors."], "members": [{"member": "hydroxylated α-Al₂O₃(0001), with 15.3 bridging OH per nm²", "note": "1s of C in SiMe3(NMe2) (which has no bond to the surface), bonded to 3 H and Si; counted from free SiMe3(NMe2)'s C bonded to 3 H and Si; its sort is unchecked against measurements", "r²SCAN": -0.8, "HSE06": -0.8, "PBEsol": -0.85}, {"member": "amorphous Al₂O₃ with 7.2 OH per nm²", "note": "1s of C in SiMe3(NMe2), bonded to 3 H and Si; counted from free SiMe3(NMe2)'s C bonded to 3 H and Si; its sort is unchecked against measurements", "r²SCAN": 0.03, "HSE06": 0.06, "PBEsol": -0.05}], "agreement": {"margin": 0.1, "all methods": {"on_each_member's_sign": {"agree": 1, "disagree": 0, "too_close_to_tell": 1}, "on_each_pair's_order": {"agree": 1, "disagree": 0}}, "HSE06 against r²SCAN": {"on_each_member's_sign": {"agree": 1, "disagree": 0, "too_close_to_tell": 1}, "on_each_pair's_order": {"agree": 1, "disagree": 0}, "mean_difference": 0.015, "mean_absolute_difference_as_percent_of_the_mean_size": 3.6, "mean_absolute_difference_in_changes_between_members_as_percent_of_their_mean_size": 3.6}, "PBEsol against r²SCAN": {"on_each_member's_sign": {"agree": 1, "disagree": 0, "too_close_to_tell": 1}, "on_each_pair's_order": {"agree": 1, "disagree": 0}, "mean_difference": -0.065, "mean_absolute_difference_as_percent_of_the_mean_size": 15.7, "mean_absolute_difference_in_changes_between_members_as_percent_of_their_mean_size": 3.6}}}]}